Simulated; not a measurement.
{"formula": "NbTe4I", "space_group": "P2_1/c", "property": "orbital make-up of the electronic states", "method": {"name": "r²SCAN+rVV10, with Löwdin's projections of the states", "program": "our DFT code", "known_error": "In our tests on 61 crystals, our DFT code and VASP agreed within 0.05 eV on a centre and 1 point on a share nine times in ten, but another choice of orbitals often changes a share by 10 to 60% of itself, and typically moves a centre by 0.1 eV, or by 0.3 for an early metal's d and 0.7 for a metal's p."}, "notes": ["Our DFT code projects the states on free atoms' orbitals, made orthogonal by Löwdin's method, and our own script averages over energy, so counts and shares are approximate.", "A shell's centre is the mean energy of the middle 80% of its filled states, over all its element's atoms, and its marks are the means around their 10% and 90% points. Its count includes its share of the bonds, so a formally empty shell has one too.", "Energies are from the valence-band top, and states are counted down to −17 eV. A shell may have gaps between its marks, so its centre is a mean and needn't be a level. Weight in a distant band can pull a mark far out, and the centre too.", "The shares of the highest filled and the lowest empty state are means over any states that are degenerate with them. Those within 0.3 eV can differ, since a flatter band nearby can outweigh that state.", "The rest of the states lies in shells that aren't named, such as most elements' outer s, or in no orbital, as between the atoms. Most metals' empty p shells aren't projected on, so their neighbours' counts and shares take in part of that weight.", "These states are calculated without spin–orbit coupling, which would split I 5p and Te 5p."], "caution": "The crystal's structure or ground state is in some doubt; see the notes after the results.", "values": {"filled_shells": {"Nb 4d": {"electrons_per_atom": 4.4, "centre_eV": null, "lower_mark_eV": null, "upper_mark_eV": -0.5}, "Te 5s": {"electrons_per_atom": 1.9, "centre_eV": -10.85, "lower_mark_eV": -12.6, "upper_mark_eV": -6.4}, "Te 5p": {"electrons_per_atom": 4.0, "centre_eV": -2.61, "lower_mark_eV": -5.1, "upper_mark_eV": -0.6}, "I 5p": {"electrons_per_atom": 5.4, "centre_eV": -1.57, "lower_mark_eV": -3.8, "upper_mark_eV": -0.5}}, "shares_within_0.3_eV_of_the_valence_band_top_percent": {"Te 5p": 57, "I 5p": 22, "Nb 4d": 18, "Te 5s": 2, "the rest": 2}, "shares_within_0.3_eV_of_the_conduction_band_bottom_percent": {"Te 5p": 76, "Nb 4d": 16, "I 5p": 5, "Te 5s": 1, "the rest": 2}, "shares_of_the_highest_filled_state_percent": {"Te 5p": 54, "I 5p": 26, "Nb 4d": 17, "Te 5s": 2, "the rest": 2}, "shares_of_the_lowest_empty_state_percent": {"Te 5p": 83, "I 5p": 11, "Nb 4d": 2, "Te 5s": 1, "the rest": 2}}, "structure": {"cell": {"a": 7.77, "b": 15.589, "c": 13.456, "beta": 100.23}, "sites": [["Nb", "4e", 0.2423, 0.2429, 0.2449], ["Nb", "4e", 0.246, 0.2488, 0.996], ["Te", "4e", 0.0016, 0.1635, 0.8339], ["Te", "4e", 0.0032, 0.1566, 0.3585], ["Te", "4e", 0.0475, 0.7097, 0.4124], ["Te", "4e", 0.2305, 0.0957, 0.1136], ["Te", "4e", 0.2622, 0.1065, 0.6254], ["Te", "4e", 0.4624, 0.7219, 0.8477], ["Te", "4e", 0.4835, 0.1545, 0.3892], ["Te", "4e", 0.4891, 0.1649, 0.8996], ["I", "4e", 0.1476, 0.535, 0.8894], ["I", "4e", 0.3589, 0.5306, 0.3578]], "relaxed_in": "r²SCAN+rVV10", "starting_structure": "a calculated one from the Materials Project"}, "ground_state": {"method": "r²SCAN+rVV10", "program": "our DFT code", "energy_above_hull_meV_per_atom": 0, "magnetic_order": "none"}, "notes_on_the_results": {"notes": ["Part of Nb 4d lies far down, among the s bands, which pull its lower mark down to −7.2 eV, and can pull its centre too, which comes out at −2.18 eV, so neither is given as a value.", "The remaining notes are on the crystal's structure and ground state.", "The ground state's band edges weren't searched for again with spin–orbit coupling, so its gap with that may be too wide.", "In r²SCAN+rVV10, a gap as narrow as this crystal's is often half the real one, or less."]}, "run_times": {"this_property": ["Our DFT code, r²SCAN+rVV10 single point with density of states (48 atoms, 36 k-points, 160-point k-mesh for the density of states): 6.8 min on 16 vCPUs (AMD EPYC)."]}}